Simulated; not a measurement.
{"property": "segregation of a dopant, solute or vacancy to a planar fault", "host": "Ru", "host_structure": "fcc", "fault": "intrinsic stacking fault on (1 1 1)", "guest": "V on a site of Ru", "series": ["Guests on sites of Ru at the intrinsic stacking fault on (1 1 1) in fcc Ru"], "definition": "A segregation energy is that of the cell with the guest at a site, less that with it at the reference, 12.0 Å from the fault's middle. A negative one means that the fault binds the guest.", "method": "r²SCAN, with plane waves and PAW, in a fixed periodic cell of 132 sites, in which the faults lie 24 Å apart and the guest 9.3 Å from its images. The learned potential PET-MAD, which knows no charge, relaxed 15 starts, with the guest or its neighbours pushed off each site. r²SCAN relaxed every atom, from each ideal site, keeping each start's symmetry. The plane waves faded out smoothly about a cutoff of 450 eV, with Gaussian smearing of 0.2 eV, and energies are taken to zero width. It was relaxed on 4×4×1 k-points, and its energy is on 7×7×2. The DFT code's search for lower electronic states ran on each final structure, on the coarser mesh, and included magnetic ones. PBEsol and RPBE repeated the main sites as single points on r²SCAN's structures, at 360 and 360 eV. The structures were scaled by 0.996 for PBEsol and 1.012 for RPBE, which brings the pure host to that functional's own volume. There is no spin–orbit coupling, and no vibration or temperature. Neighbours are listed out to 3.27 Å, or to 1.22 times the nearest one's distance if that is more.", "known_errors": "No segregation energy has been checked directly. The changes that they imply in an intrinsic fault's energy missed their check against four measured alloys of Cu and Ag, with 5 to 10% of solute: all fell, as measured, but the median error was 75% (8 mJ/m²), and the three of Cu fell too far. Wider or longer cells, or denser k-meshes, moved the energies of ten substitutional solutes in nonmagnetic elemental metals by 0.005 eV (5%) on average, and at most by 0.02. Larger cells weren't tried in compounds. A search with three times the starts and no symmetry changed one of 13 cases drawn at random, none of them an interstitial, by over 0.01 eV. That was Ni in TiN, by 0.06, which can leave its site in several directions. A metal's expansion is an estimate, corrected by the finer mesh's stress and a guessed stiffness, and can differ by 0.05 Å from its relaxed structure's.", "segregation_energy_on_the_site_nearest_the_fault's_middle_eV": {"r2SCAN": -0.034, "PBEsol": -0.048, "RPBE": -0.037}, "agreement": "The methods agree on the sign. They span 0.014, or 35% of their mean size.", "sites": [{"height_ang": -1.05, "segregation_energy_eV": {"r2SCAN": -0.034, "PBEsol": -0.048, "RPBE": -0.037}, "r2SCAN": {"without_the_guest": {"stacking": "hexagonal", "neighbours_ang": "3 Ru at 2.613, 3 Ru at 2.658, 6 Ru at 2.677", "bader_charge_e": 0.01}, "neighbours_ang": "3 Ru at 2.589, 6 Ru at 2.667, 3 Ru at 2.672", "move_off_the_site_ang": 0.02, "bader_charge_e": 1.17, "segregation_on_the_coarser_mesh_eV": -0.08}}, {"height_ang": -3.22, "segregation_energy_eV": {"r2SCAN": 0.009, "PBEsol": -0.002, "RPBE": 0.004}, "r2SCAN": {"without_the_guest": {"stacking": "cubic", "neighbours_ang": "3 Ru at 2.658, 6 Ru at 2.677, 3 Ru at 2.695", "bader_charge_e": -0.01}, "neighbours_ang": "3 Ru at 2.662, 9 Ru at 2.672", "move_off_the_site_ang": 0.02, "bader_charge_e": 1.16, "segregation_on_the_coarser_mesh_eV": -0.006}}, {"height_ang": -5.42, "segregation_energy_eV": {"r2SCAN": -0.025}, "r2SCAN": {"without_the_guest": {"stacking": "cubic", "neighbours_ang": "3 Ru at 2.666, 6 Ru at 2.677, 3 Ru at 2.695", "bader_charge_e": 0.0}, "neighbours_ang": "3 Ru at 2.655, 6 Ru at 2.669, 3 Ru at 2.697", "move_off_the_site_ang": 0.01, "bader_charge_e": 1.16, "segregation_on_the_coarser_mesh_eV": -0.04}}, {"height_ang": -9.79, "segregation_energy_eV": {"r2SCAN": 0.012}, "r2SCAN": {"without_the_guest": {"stacking": "cubic", "neighbours_ang": "9 Ru at 2.677, 3 Ru at 2.682", "bader_charge_e": 0.0}, "neighbours_ang": "9 Ru at 2.669, 3 Ru at 2.675", "move_off_the_site_ang": 0.0, "bader_charge_e": 1.16, "segregation_on_the_coarser_mesh_eV": -0.001}}, {"height_ang": -11.97, "role": "the reference", "stands_at_eV": 0.0, "r2SCAN": {"without_the_guest": {"stacking": "cubic", "neighbours_ang": "12 Ru at 2.677", "bader_charge_e": 0.0}, "neighbours_ang": "12 Ru at 2.670", "move_off_the_site_ang": 0.0, "bader_charge_e": 1.16}}], "change_in_the_fault's_energy_for_each_percent_of_those_sites_mJ_per_m2": {"about": "It's an estimate for dilute guests spread at random, with no segregation. One part sums the energies on the 6 atomic planes of Ru nearest the fault, and is uncertain by about 1.9, from the reference alone. The other is from the fault's own stress, as each per cent changes the lattice by −0.007%, taken as alike along all axes.", "r2SCAN": -2.1, "its_parts": {"from_the_sites": -2.6, "from_the_lattice": 0.5}}, "relaxation_volume_at_the_reference_from_the_cell's_pressure_r2SCAN_ang3": -0.3, "clean_fault_r2SCAN": {"energy_mJ_per_m2": -611, "expansion_along_the_normal_ang": -0.1, "volume_for_each_site_ang3": 13.51}, "perfect_crystal_r2SCAN": {"space_group": "Fm-3m (225)", "unstrained_cell_to_which_the_indices_refer": {"a_ang": 3.786, "b_ang": 3.786, "c_ang": 3.786, "alpha": 90.0, "beta": 90.0, "gamma": 90.0}, "bulk_modulus_at_fixed_shape_and_sites_GPa": 332}, "structures_r2SCAN": {"about": "The atoms are those nearest the guest, in Å from it, with z along the fault's normal.", "cell_ang": [[8.031, -4.636, 0.0], [0.0, 9.273, 0.0], [0.0, 0.0, 23.945]], "at_a_height_of_-1.05_ang": ["V 0.000 0.000 0.000", "Ru 1.333 0.769 2.083", "Ru 0.000 -1.539 2.083", "Ru -1.333 0.769 2.083", "Ru 1.328 2.313 -0.019", "Ru 2.667 -0.007 -0.019", "Ru -1.339 -2.306 -0.019", "Ru 1.339 -2.306 -0.019", "Ru -2.667 -0.007 -0.019", "Ru -1.328 2.313 -0.019", "Ru 1.339 0.773 -2.179", "Ru 0.000 -1.546 -2.179", "Ru -1.339 0.773 -2.179", "Ru -2.673 -1.543 2.089", "Ru 2.673 -1.543 2.089", "Ru 0.000 3.087 2.089", "Ru -2.670 -1.542 -2.180", "Ru 2.670 -1.542 -2.180", "Ru 0.000 3.083 -2.180", "Ru 0.000 0.000 4.226", "Ru 2.676 3.089 2.089", "Ru 4.013 0.773 2.089", "Ru -1.337 -3.862 2.089", "Ru 1.337 -3.862 2.089", "Ru -4.013 0.773 2.089", "Ru -2.676 3.089 2.089", "Ru 2.679 3.088 -2.174", "Ru 4.014 0.776 -2.174", "Ru -1.335 -3.864 -2.174", "Ru 1.335 -3.864 -2.174"], "at_the_reference": ["V 0.000 0.000 0.000", "Ru 1.334 2.311 0.000", "Ru 2.669 0.000 0.000", "Ru -1.334 -2.311 0.000", "Ru 1.334 -2.311 0.000", "Ru -2.669 0.000 0.000", "Ru -1.334 2.311 0.000", "Ru 1.335 0.771 -2.180", "Ru -1.335 -0.771 2.180", "Ru 1.335 -0.771 2.180", "Ru 0.000 -1.541 -2.180", "Ru 0.000 1.541 2.180", "Ru -1.335 0.771 -2.180", "Ru 2.669 1.541 2.180", "Ru -2.669 -1.541 -2.180", "Ru 0.000 -3.081 2.180", "Ru 2.669 -1.541 -2.180", "Ru -2.669 1.541 2.180", "Ru 0.000 3.081 -2.180", "Ru 4.015 2.318 0.000", "Ru 0.000 4.636 0.000", "Ru 4.015 -2.318 0.000", "Ru 2.678 -3.090 2.185", "Ru 1.337 -3.865 -2.185", "Ru -1.337 3.865 2.185", "Ru -2.678 3.090 -2.185", "Ru 1.335 0.771 4.378", "Ru -1.335 -0.771 -4.378", "Ru 0.000 -1.542 4.378", "Ru 1.335 -0.771 -4.378"]}, "run_times": ["r²SCAN relaxation of the perfect crystal, in the DFT code (1 atoms): 14 s on 8 vCPUs (AMD EPYC).", "r²SCAN relaxation of a fault, with single points of it and of the perfect crystal, in the DFT code (11 atoms): 246 s on 16 vCPUs (AMD EPYC).", "a search of a guest's sites and forms on the learned potential PET-MAD (132 atoms): 48 s on 16 vCPUs (Intel Xeon).", "r²SCAN runs of the wide cell without a guest, in the DFT code, 2 runs (132 atoms): 152 to 422 s each on 16 vCPUs (AMD EPYC, AMD EPYC 9755).", "r²SCAN relaxation and single point of a guest at one site, in the DFT code, 6 runs (132 atoms): 1,050 to 3,314 s each on 16 vCPUs (AMD EPYC, Intel Xeon).", "PBEsol search for the perfect crystal's volume, in the DFT code (1 atoms): 8 s on 8 vCPUs (AMD EPYC).", "PBEsol single points on r²SCAN's structures, in the DFT code, 3 runs (132 atoms): 500 to 1,274 s each on 16 vCPUs (Intel Xeon, Intel Xeon 6975P-C).", "RPBE search for the perfect crystal's volume, in the DFT code (1 atoms): 7 s on 8 vCPUs (AMD EPYC).", "RPBE single points on r²SCAN's structures, in the DFT code, 3 runs (132 atoms): 350 to 953 s each on 16 vCPUs (Intel Xeon)."]}